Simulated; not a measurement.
{"step": "Ru(hfac)2(CO)2* → Ru(CF3C(O)CC(CF3)O)(hfac)(CO)2* + H*", "abbreviations": {"hfac": "hexafluoroacetylacetonate, C5HO2F6"}, "face": "Ru(0001)", "about": "Part of a network of reactions for the thermal atomic layer deposition of Ru on itself. The slab was cut from the crystal at rev-vdW-DF2's lattice (a = 2.711, c = 4.276 Å), and is 6.4 Å thick, with its lowest 50% of atoms held. In rev-vdW-DF2's tests of this slab with Cl, CO and an adatom, a finer k-mesh than the energies' moved an energy of adsorption by up to 0.01 eV (0.5%), a wider cell (where the site was the same) by 0.01 eV (0.6%), and more held layers by 0.07 eV (3.3%), where the percentages are of those energies' mean size.", "method": "Plane-wave PAW DFT in our DFT code. rev-vdW-DF2 made the structures and vibrations, from starts that learned potentials proposed, and r²SCAN+rVV10, optB88-vdW and RPBE are single points on those structures. optB88-vdW is close kin to rev-vdW-DF2, so their agreement shows little, and RPBE has no dispersion, so it binds large fragments too weakly. A star marks what is adsorbed. Each fragment is alone in its cell on a clean face, where a film that grows is crowded and rough. Energies are electronic, with no zero-point energy unless they say so. The slab is Ru100, with its lowest 50 atoms held, in a cell of 1.59 nm² by 27.5 Å, with a dipole correction. Its k-mesh is 2×2 shifted for structures and 3×3 shifted for energies, which are extrapolated from a Gaussian smearing of 0.2 eV. Each energy had a search for lower electronic states. rev-vdW-DF2's also tested for a magnet, and the other methods have spin only where it found one. Wavenumbers are with the slab held still, so by the reduced mass the stretch of a bond to one of its atoms is too low, by up to about half where that atom is much the lighter. Reactants and products are each at their lowest found, and apart, from runs that aren't among those timed here. For a metal complex that any cycle doses, a whole silane, H2, O2, O3 and N2O, that is only among the forms in which it lands from the gas. Free molecules and solids were relaxed in rev-vdW-DF2 too, in cells and meshes of their own, and each method has one cutoff for them and the slab. Atoms count as bonded within 1.22 times the sum of their covalent radii plus 0.1 Å, and hollows of different stacking aren't told apart.", "search": "The learned potential PET-MAD began 18 scans and 40 guesses with the bonds half made, and refined the lowest, which it also tried at 24 other places. Another learned potential climbed from 32 copies of the lowest tops. DFT tried 3 of the lowest paths, and a lower one may exist. Moves between sites and conformers are taken to be faster than the step. One calculator jumped between all these structures, which is the likely cause of any warning on its trajectory's energy.", "known_errors": ["Against 15 barriers of small molecules on Ru, Rh, Ir and NiAl, derived from measurements (three are those of functionals that match molecular beams, one of them RPBE), the mean absolute error was 0.41 eV (46% of the mean size) in rev-vdW-DF2, 0.50 (55%) in r²SCAN+rVV10, 0.35 (39%) in optB88-vdW and 0.16 (18%) in RPBE. On average rev-vdW-DF2 put the 7 from the gas 0.56 eV (77%) too low, the 5 splittings on the surface 0.29 eV (31%) too low and the 3 recombinations 0.28 eV (22%) too high. In rev-vdW-DF2, 29 differences between them of over 0.2 eV (0.87 on average) were 58% off, and 86% had the right sign. So rev-vdW-DF2 missed our pass mark (0.2 eV and 25%, with differences under 50% off and 85% right in sign). RPBE met it. Trends between faces are barely tested. No measured case had a halogen, a precursor or a large ligand, or was on Mo or a silicide.", "In all 26 whole reactions that were checked against tabulated enthalpies (of metal halides, carbonyls and RuO₄), all four methods put the way from the gaseous precursor to the film too far uphill, by a mean 1.6 to 1.9 eV a molecule (47% to 57% of the mean size). Their spread doesn't show this error, and how it's shared among the steps is unknown.", "A random 162 steps were searched again on PET-MAD alone, about three times as hard and from another seed. In rev-vdW-DF2 its top was over 0.1 eV lower (about 14% of a typical barrier) in 24, and that much higher in 11. Only 10 of the lower ones were converged saddles that lead to the products, and those were at most 0.5 eV lower.", "As a test of the program alone, VASP made r²SCAN+rVV10 single points on the same structures for 1099 steps of smaller fragments without spin. Its barriers differed from our DFT code's by a mean 0.004 eV (0.6% of their mean size), and by at most 0.03."], "outcome": "The top is a saddle that was converged on DFT's forces, with a negative curvature along its mode. DFT relaxations from its two sides gave the structures before and after it. Those could stop at 0.05 eV/Å, so either may be a shelf and no true minimum.", "top_above_the_reactants_eV": {"rev-vdW-DF2": 1.19, "r²SCAN+rVV10": 1.27, "optB88-vdW": 1.27, "RPBE": 1.25, "range": "0.08 eV, 6% of their mean size (0.08 eV without RPBE)"}, "top_above_the_free_molecule_eV": {"rev-vdW-DF2": -2.16, "r²SCAN+rVV10": -3.19, "optB88-vdW": -2.21, "RPBE": 2.28, "range": "5.47 eV, 222% of their mean size (1.03 eV without RPBE)", "signs": "differ, but only by RPBE's"}, "reaction_energy_eV": {"rev-vdW-DF2": -1.0, "r²SCAN+rVV10": -0.98, "optB88-vdW": -0.73, "RPBE": -0.66, "range": "0.34 eV, 40% of their mean size (0.27 eV without RPBE)", "signs": "agree"}, "rates": {"about": "By transition-state theory, at kT/h over the highest in free energy of the top and the two sides, with no tunnelling, diffusion or count of equivalent paths. Where two fragments meet, a constant is per site, and is to be multiplied by both coverages. The adsorbate's atoms vibrate harmonically on a rigid slab, with imaginary modes and those under 50 cm⁻¹ raised to that, which understates the entropy of what is loosely bound.", "°C": [200, 300, 400], "forward": {"rev-vdW-DF2_zero_point_change_to_the_top_eV": -0.19, "rev-vdW-DF2_prefactor_over_the_top_at_300_°C_per_s": "1.2e+13", "log10_rate_constant_per_s": {"rev-vdW-DF2": [2.4, 4.3, 5.7], "r²SCAN+rVV10": [1.6, 3.7, 5.1], "optB88-vdW": [1.5, 3.6, 5.1], "RPBE": [1.7, 3.8, 5.2], "range": [0.9, 0.7, 0.6], "range_without_RPBE": [0.9, 0.7, 0.6]}}, "backward": {"rev-vdW-DF2_zero_point_change_to_the_top_eV": 0.04, "rev-vdW-DF2_prefactor_over_the_top_at_300_°C_per_s": "3.0e+12", "log10_rate_constant_per_s": {"rev-vdW-DF2": [-11.4, -7.2, -4.3], "r²SCAN+rVV10": [-11.9, -7.6, -4.6], "optB88-vdW": [-9.3, -5.5, -2.8], "RPBE": [-8.3, -4.7, -2.2], "range": [3.6, 2.9, 2.4], "range_without_RPBE": [2.6, 2.1, 1.8]}}, "from_the_gas": {"about": "Of an ideal gas that is trapped at every collision, and then either leaves or takes this step, on 15 sites a nm².", "collisions_per_site_and_s_at_10_Pa": [3400.0, 3100.0, 2800.0], "log10_chance_per_collision": {"rev-vdW-DF2": [0.0, 0.0, 0.0], "r²SCAN+rVV10": [0.0, 0.0, 0.0], "optB88-vdW": [0.0, 0.0, 0.0], "RPBE": [-29.8, -25.9, -23.1], "range": [29.8, 25.9, 23.1], "range_without_RPBE": [0.0, 0.0, 0.0]}}}, "in_rev-vdW-DF2": {"apart": {"Ru(hfac)2(CO)2*": "O to 1 Ru (×3); C to 1 Ru (×5)", "Ru(CF3C(O)CC(CF3)O)(hfac)(CO)2*": "Ru to 3 Ru; C to 1 Ru (×6); O to 1 Ru (×4); C to 3 Ru", "H*": "H to 3 Ru"}, "along_the_path": {"before": {"eV_against_the_top_on_the_structures_mesh": -1.19, "parting_C22–H23_Å": 1.11, "bonded": "O to 1 Ru (×3); C to 1 Ru (×5)"}, "top": {"eV_against_the_top_on_the_structures_mesh": 0.0, "parting_C22–H23_Å": 1.62, "bonded": "O to 1 Ru (×3); C to 1 Ru (×5); H to 2 Ru"}, "after": {"eV_against_the_top_on_the_structures_mesh": -0.56, "parting_C22–H23_Å": 2.44, "bonded": "O to 1 Ru (×3); C to 1 Ru (×3); C to 2 Ru (×2); H to 3 Ru"}}, "at_the_top": {"bonds_to_the_slab_Å": {"O6–Ru(s)": [2.21], "C7–Ru(s)": [2.18], "C8–Ru(s)": [2.25], "C10–Ru(s)": [2.2], "O11–Ru(s)": [2.12], "C22–Ru(s)": [2.12], "H23–Ru(s)": [1.85, 1.88], "C24–Ru(s)": [2.19], "O25–Ru(s)": [2.03]}, "own_bonds_Å": {"Ru1–C2": 1.86, "C2–O3": 1.15, "Ru1–C4": 1.86, "C4–O5": 1.15, "Ru1–O6": 2.12, "O6–C7": 1.39, "C7–C8": 1.45, "C8–C10": 1.47, "Ru1–O11": 2.16, "C10–O11": 1.41, "C10–C12": 1.53, "C12–F13": 1.36, "C12–F14": 1.36, "C12–F15": 1.36, "C7–C16": 1.52, "C16–F17": 1.35, "C16–F18": 1.39, "C16–F19": 1.35, "Ru1–O20": 2.09, "O20–C21": 1.28, "C21–C22": 1.42, "C22–C24": 1.48, "Ru1–O25": 2.18, "C24–O25": 1.43, "C24–C26": 1.53, "C26–F27": 1.36, "C26–F28": 1.35, "C26–F29": 1.37, "C21–C30": 1.55, "C30–F31": 1.36, "C30–F32": 1.35, "C30–F33": 1.34}, "bader_charge_e": -1.99, "bader_charges_e": {"Ru1": 1.29, "C2": 0.99, "O3": -1.08, "C4": 1.01, "O5": -1.08, "O6": -1.01, "C7": 0.43, "C8": -0.12, "C10": 0.4, "O11": -1.03, "C12": 1.71, "F13": -0.62, "F14": -0.64, "F15": -0.64, "C16": 1.7, "F17": -0.64, "F18": -0.63, "F19": -0.62, "O20": -1.02, "C21": 0.79, "C22": -0.24, "C24": 0.35, "O25": -0.99, "C26": 1.71, "F27": -0.62, "F28": -0.65, "F29": -0.64, "C30": 1.76, "F31": -0.63, "F32": -0.64, "F33": -0.62}, "work_function_eV": {"clean": 5.29, "with_it": 5.6}, "d_band_centre_of_the_bonded_atoms_when_clean_eV": -1.46, "largest_move_of_a_slab_atom_Å": 0.13, "wavenumbers_cm-1": "985i 5i 38 44 46 49 55 63 63 70 75 82 88 89 94 103 112 122 127 132 147 156 180 185 198 205 227 232 233 254 259 279 286 297 337 345 367 392 412 416 424 440 449 460 463 485 488 497 499 505 513 522 526 539 550 554 561 568 589 609 624 625 656 671 684 688 731 732 756 761 763 779 832 869 904 941 946 994 1007 1038 1042 1055 1073 1077 1096 1117 1137 1140 1157 1175 1198 1214 1216 1317 1374 1397 1991 2052 3057", "structure_Å": "Ru1 0.00 0.00 3.27; C2 0.96 0.67 4.72; O3 1.45 0.96 5.72; C4 -0.08 -1.58 4.25; O5 -0.07 -2.57 4.84; O6 1.73 -0.52 2.16; C7 2.74 0.44 2.15; C8 2.57 1.87 2.17; H9 3.39 2.44 2.61; C10 1.29 2.59 2.06; O11 0.16 1.74 2.00; C12 1.08 3.73 3.06; F13 0.80 3.28 4.32; F14 0.04 4.54 2.73; F15 2.19 4.50 3.16; C16 3.93 -0.09 2.96; F17 4.99 0.75 2.97; F18 4.38 -1.30 2.45; F19 3.59 -0.35 4.24; O20 -1.70 0.98 3.99; C21 -2.61 1.36 3.18; C22 -2.97 0.64 2.01; H23 -3.83 1.73 1.18; C24 -2.75 -0.82 1.98; O25 -1.35 -1.11 1.97; C26 -3.42 -1.67 3.07; F27 -2.99 -1.40 4.33; F28 -4.77 -1.50 3.08; F29 -3.17 -3.00 2.88; C30 -3.30 2.66 3.63; F31 -2.70 3.75 3.08; F32 -4.61 2.70 3.28; F33 -3.24 2.79 4.96; Ru(s) 1.67 -1.19 0.06; Ru(s) 3.08 1.12 0.11; Ru(s) 1.64 3.44 0.05; Ru(s) 0.25 1.19 -0.04; Ru(s) -2.44 1.20 0.04; Ru(s) -5.15 1.13 0.03; Ru(s) -3.70 -1.22 0.05; Ru(s) -1.04 -1.23 -0.04"}}, "notes": ["Ru(hfac)2(CO)2* is taken as it lands from the gas, with no full bond from its Ru to the slab. A form with one may be much lower, and may be the one in which it lands on another face.", "Whatever has over nine atoms other than H is in a wider cell than the rest. Each energy is taken against its own cell's clean slab.", "In RPBE the reactant lies above the free molecule at this structure, so that method's rates here mean little."], "run_times": ["a search for a fragment's poses with the learned potential PET-MAD (133 atoms): 2,227 s on 16 vCPUs (AMD EPYC).", "a search for a step's saddles with the learned potential PET-MAD (133 atoms): 1,512 s on 16 vCPUs (Intel Xeon).", "rev-vdW-DF2 search for a saddle and its ends in our DFT code, with the learned potential PET-MAD choosing the steps, 2 runs (133 atoms): 2,665 to 2,719 s each on 16 vCPUs (AMD EPYC, Intel Xeon).", "rev-vdW-DF2 relaxation of a slab in our DFT code (100 atoms): 82 s on 16 vCPUs (AMD EPYC).", "rev-vdW-DF2 single point on a slab in our DFT code, with a search for lower electronic states, 2 runs (100 atoms): 43 to 1,062 s each on 16 vCPUs (AMD EPYC).", "r²SCAN+rVV10 single point on a slab in our DFT code, with a search for lower electronic states, 2 runs (100 to 133 atoms): 330 to 1,038 s each on 16 vCPUs (AMD EPYC, Intel Xeon).", "optB88-vdW single point on a slab in our DFT code, with a search for lower electronic states, 2 runs (100 to 133 atoms): 94 to 161 s each on 16 vCPUs (AMD EPYC).", "RPBE single point on a slab in our DFT code, with a search for lower electronic states, 2 runs (100 to 133 atoms): 73 to 144 s each on 16 vCPUs (AMD EPYC, Intel Xeon).", "searches for saddles and their ends with a learned potential, and not DFT (133 atoms): 25 s on one shared H100.", "a run of our DFT code that needed more memory (133 atoms): 387 s on 16 vCPUs (AMD EPYC).", "rev-vdW-DF2 single point on a slab in our DFT code, with a search for lower electronic states (133 atoms): 820 s on 32 vCPUs (Intel Xeon).", "rev-vdW-DF2 force constants of an adsorbate by finite differences in our DFT code, 6 runs (133 atoms): 1,419 to 3,947 s each on 16 vCPUs (AMD EPYC, Intel Xeon)."]}